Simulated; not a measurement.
{"formula": "AgInSiSe4", "space_group": "I-4", "property": "infrared spectrum", "method": {"name": "r²SCAN+rVV10, from the harmonic vibrations at Γ and the Born charges, with the response to a field in r²SCAN", "program": "dft", "known_error": "In our tests of r²SCAN on 200 measured infrared and Raman lines of 41 crystals, half of the frequencies were within 1.6% and nine in ten within 7%, soft ones worst, but no intensity was compared with a measurement."}, "notes": ["By symmetry, the optical modes are 3A, seen in Raman spectra alone; and 5B + 5E, seen in both Raman and infrared spectra.", "Only a few kinds of bond are examined in naming a mode's motion, so it may also stretch others.", "The lines are at their harmonic, transverse frequencies. Stability away from Γ wasn't calculated. Intensities are areas, averaged over directions and for a mole of the formula as it's written. A relative one has the largest as 100, and is null where symmetry forbids the line. Brackets give the direction of the field that is absorbed. Only the main shares of the kinetic energy are given.", "The remaining notes are on the crystal's structure and ground state.", "r²SCAN+rVV10 puts Cu's and Ag's filled d levels too high, so such a compound's gap is typically 0.6 to 1.1 eV too narrow, and can close."], "structure": {"cell": {"a": 5.755, "c": 10.716}, "sites": [["Ag", "2a", 0, 0, 0], ["In", "2c", 0, 0.5, 0.25], ["Si", "2b", 0, 0, 0.5], ["Se", "8g", 0.1952, 0.2497, 0.6287]], "relaxed_in": "r²SCAN+rVV10", "starting_structure": "a calculated one, made by putting other elements into a structure from the Materials Project or the Crystallography Open Database and relaxing it with the learned potential PET-OMat"}, "values": {"infrared_active_lines": 10, "strongest_line_cm-1": 398, "its_intensity_km_per_mol": 718, "total_intensity_km_per_mol": 1594, "highest_polar_longitudinal_frequency_cm-1": 433, "lines": [{"frequency_cm-1": 46, "symmetry": "E (⊥ c)", "relative_intensity": 0, "raman_active": true, "kinetic_energy": "Ag 45%, Se 37%, In 18%"}, {"frequency_cm-1": 64, "symmetry": "B (∥ c)", "relative_intensity": 0, "raman_active": true, "kinetic_energy": "Ag 64%, In 16%, Se 16%"}, {"frequency_cm-1": 102, "symmetry": "B (∥ c)", "relative_intensity": 9, "raman_active": true, "kinetic_energy": "Se 52%, In 39%"}, {"frequency_cm-1": 114, "symmetry": "E (⊥ c)", "relative_intensity": 6, "raman_active": true, "kinetic_energy": "Se 62%, In 23%", "motion": "bends SiSe₄ groups"}, {"frequency_cm-1": 134, "symmetry": "A", "relative_intensity": null, "raman_active": true, "kinetic_energy": "Se 100%", "motion": "turns SiSe₄ groups"}, {"frequency_cm-1": 142, "symmetry": "E (⊥ c)", "relative_intensity": 9, "raman_active": true, "kinetic_energy": "Se 65%, Ag 33%", "motion": "stretches Ag–Se"}, {"frequency_cm-1": 174, "symmetry": "A", "relative_intensity": null, "raman_active": true, "kinetic_energy": "Se 100%", "motion": "bends SiSe₄ groups"}, {"frequency_cm-1": 174, "symmetry": "B (∥ c)", "relative_intensity": 1, "raman_active": true, "kinetic_energy": "Se 84%", "motion": "bends SiSe₄ groups"}, {"frequency_cm-1": 194, "symmetry": "B (∥ c)", "relative_intensity": 15, "raman_active": true, "kinetic_energy": "Se 77%, In 23%", "motion": "bends SiSe₄ groups"}, {"frequency_cm-1": 212, "symmetry": "E (⊥ c)", "relative_intensity": 29, "raman_active": true, "kinetic_energy": "Se 62%, In 37%", "motion": "stretches In–Se"}, {"frequency_cm-1": 219, "symmetry": "A", "relative_intensity": null, "raman_active": true, "kinetic_energy": "Se 100%", "motion": "stretches Si–Se symmetrically"}, {"frequency_cm-1": 398, "symmetry": "E (⊥ c)", "relative_intensity": 100, "raman_active": true, "kinetic_energy": "Si 83%, Se 17%", "motion": "stretches Si–Se antisymmetrically"}, {"frequency_cm-1": 415, "symmetry": "B (∥ c)", "relative_intensity": 50, "raman_active": true, "kinetic_energy": "Si 84%, Se 15%", "motion": "stretches Si–Se antisymmetrically"}]}, "ground_state": {"method": "r²SCAN+rVV10", "program": "dft", "energy_above_hull_meV_per_atom": 0, "magnetic_order": "none"}, "notes_on_the_results": {"notes": ["The Born charges, as means over directions and each element's atoms, are 1.06 for Ag, 2.95 for In, 2.72 for Si and −1.68 for Se. A line's dipole needn't follow from the mean Born charges, since their principal values run from −2.57 to −1.02 for Se."]}, "run_times": {"this_property": ["r²SCAN+rVV10 finite-difference Γ-point phonons with their ground state (7 atoms, 5×5×5 k-mesh): 4.9 min on 4 vCPUs (Intel Xeon Platinum 8259CL).", "r²SCAN DFPT permittivity and Born charges with their ground state (7 atoms, 5×5×5 k-mesh, further k-points of its own for the field's response): 13 s on 16 vCPUs (AMD EPYC).", "Together these used 23 vCPU-minutes."]}}